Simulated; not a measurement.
{"formula": "V2Te", "space_group": "P4/nmm", "property": "one free layer's structure and bands, and the energy to peel it off the crystal", "method": {"name": "r²SCAN+rVV10", "program": "dft", "known_error": "Layers with moments or a Hubbard U are all but untested against measurement, and in our tests of r²SCAN+rVV10 on others its exfoliation energies lay within the wide scatter of measurements for three crystals and 35% under the one measurement for a fourth, and of gapless layers only graphene has been compared, whose work function it put 0.3 eV too low."}, "notes": ["The layer's values leave out spin–orbit coupling.", "The free layer keeps the order of spins that it has within the crystal, though the crystal as a whole is antiferromagnetic, and no other was tried.", "r²SCAN can give a metal moments that the real one lacks, so the layer's may be false, and so may the bands that it has with them.", "The shortest contact between the crystal's layers is Te–Te.", "The layer was relaxed with about 14 Å of vacuum between its images, keeping its symmetry, and wasn't tested for distortions or unstable vibrations. Its cell is converged to about 0.3% by its stress, with any steps made between relaxations in fixed cells.", "The space group and the ground state are the bulk crystal's, as are the sizes of the errors in the later notes, though their warnings about the method hold for the layer too.", "The remaining notes are on the crystal's structure and ground state.", "r²SCAN+rVV10 can give a metal moments that are too large, or that the real one lacks, and can choose the wrong order."], "caution": "The crystal's structure or ground state is in some doubt; see the notes after the results.", "structure": {"free_layer": {"layer_group_in_its_standard_setting": "p4/nmm", "cell": {"a": 3.237, "b": 3.237, "gamma": 90.0}, "columns": ["element", "x", "y", "height_Å", "moment_within_its_sphere_μB"], "atoms": [["V", 0.5, 0.5, -2.027, -1.0], ["V", 0.0, 0.0, -0.712, 0.54], ["V", 0.5, 0.5, 0.712, 0.54], ["V", 0.0, 0.0, 2.027, -1.0], ["Te", 0.0, 0.0, -3.559, 0.07], ["Te", 0.5, 0.5, 3.559, 0.07]], "relaxed_in": "r²SCAN+rVV10"}, "bulk_crystal": {"origin_choice": 2, "cell": {"a": 3.237, "c": 10.495}, "sites": [["V", "2c", 0.25, 0.25, 0.0676], ["V", "2c", 0.25, 0.25, 0.8073], ["Te", "2c", 0.25, 0.25, 0.3388]], "relaxed_in": "r²SCAN+rVV10", "starting_structure": "a guess, made by putting other elements into a structure that a learned potential had relaxed, and scaling its cell"}}, "values": {"exfoliation_energy_meV_per_Å2": 31.9, "exfoliation_energy_meV_per_atom": 56, "layer_band_gap_eV": 0.0, "layer_states_at_fermi_level_per_eV_per_atom": 0.54, "layer_work_function_eV": 4.0, "layer_magnetic_order": "ferrimagnetic", "layer_net_moment_μB_per_formula_unit": 0.45, "layer_thickness_between_outermost_nuclei_Å": 7.12, "layer_strain_when_freed_percent": 0.0, "layer_spacing_in_the_crystal_Å": 10.5, "shortest_contact_between_layers_Å": 4.09}, "ground_state": {"method": "r²SCAN+rVV10", "program": "dft", "energy_above_hull_meV_per_atom": 221, "magnetic_order": "antiferromagnetic", "kind_of_order_is_decided_in_this_method": false}, "notes_on_the_results": {"notes": ["The remaining notes are on the crystal's structure and ground state.", "The magnetic order is undecided, since the lowest states are too close to rank with confidence."]}, "run_times": {"this_property": ["r²SCAN+rVV10 single point, 2 runs (12 atoms, 1,156 k-points, spin-polarised): 22 s to 2.0 min each on 16 vCPUs (AMD EPYC).", "r²SCAN+rVV10 single point, 2 runs (6 atoms, 289 k-points, spin-polarised, cell with vacuum): 15 to 22 s each on 4 vCPUs (AMD EPYC).", "r²SCAN+rVV10 relaxation in a fixed cell, 2 runs (6 atoms, 289 k-points, spin-polarised, cell with vacuum, 4 steps): 15 s each on 16 vCPUs (AMD EPYC).", "r²SCAN+rVV10 single point with band energies (6 atoms, 289 k-points, bands at 120 k-points, spin-polarised, cell with vacuum): 15 s on 16 vCPUs (AMD EPYC).", "Together these used 53 vCPU-minutes."]}}